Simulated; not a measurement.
{"formula": "RbHf2(PO4)3", "space_group": "R-3c", "property": "Bader charges", "method": {"name": "r²SCAN, with Bader's analysis of the density", "program": "our DFT code", "known_error": "In our tests on over 100 crystals, our DFT code's and VASP's mean charges of an element differed by 0.01 e in the median, and by about 0.3 e at most, in perchlorates, where our DFT code's match a calculation with all the electrons."}, "notes": ["A Bader charge is not an oxidation state: in a salt it's usually smaller, and in an alloy it also counts how the atoms share the space.", "Our own script averages the atoms' charges, and gives any maximum of the density on a bond between two like atoms of a non-metal or metalloid to those atoms.", "The values leave out spin–orbit coupling.", "The remaining notes are on the crystal's structure and ground state.", "The gap in r²SCAN is typically 20 to 30% too narrow, by our tests."], "values": {"mean_charges_e": {"Rb": 0.91, "Hf": 2.86, "P": 3.92, "O": -1.53}, "mean_basin_volumes_Å3": {"Rb": 26.7, "Hf": 9.9, "P": 2.7, "O": 16.8}}, "structure": {"cell": {"a": 8.658, "c": 24.414}, "sites": [["Rb", "6b", 0, 0, 0], ["Hf", "12c", 0, 0, 0.1513], ["P", "18e", 0.2847, 0, 0.25], ["O", "36f", 0.0262, 0.2011, 0.9001], ["O", "36f", 0.0562, 0.2145, 0.2008]], "relaxed_in": "r²SCAN", "starting_structure": "a calculated one from the Materials Cloud three-dimensional crystals database, as copied in the data set Massive Atomic Diversity"}, "ground_state": {"method": "r²SCAN", "program": "our DFT code", "energy_above_hull_meV_per_atom": 0, "magnetic_order": "none"}, "notes_on_the_results": {"notes": ["The basins leave out 3% of the cell, where the density is under 0.001 electrons per bohr³."]}, "run_times": {"this_property": ["Our DFT code, r²SCAN single point with Bader charges (36 atoms, 108 k-points): 22 s on 16 vCPUs (AMD EPYC)."]}}